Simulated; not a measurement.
{"formula": "GaAlAs2", "space_group": "P-4m2", "property": "a dopant's or impurity's charge states, levels and formation energy", "of": {"defect": "Na on Al's site"}, "series": ["Guests on Al's site in GaAlAs2 (P-4m2)", "Na on Al's site in different crystals"], "results": {"r²SCAN": {"method": {"name": "r²SCAN supercell at one k-point, searched from several starting structures in PBEsol, corrected for its size, and set against HSE06's band edges, with the energies of the states that are stable or nearly so from a larger supercell of 96 atoms at four k-points", "program": "VASP 6.6.1 for the supercells and the alignment of the band edges, and our DFT code for the host's permittivities, gap in HSE06 and competing phases, with our own scripts for the search, the relaxations and the size correction", "known_error": "As it's run here, against 16 measured levels of s and p elements on a site (12 in Si or Ge), this method was 0.09 eV off on average, or 7% of the gap (34% at worst), where guessing mid-gap is 31% off. That passed our mark. It gave no value for 2 more. The tests of the method as it's run here weren't blind: the calculation, and our rules for which values count, were refined after results on those cases had been seen, though nothing was fitted to them. Localised holes have come out as much as 0.8 eV too deep, which for Zn in Ga₂O₃ was 108% of the measured depth. Formation energies were checked only for 8 interstitial 3d metals in Si, and were 0.43 eV (16%) from measured ones on average, and mostly too low.", "formation_energies": "They are VASP's, all raised by 0.02 eV, which is our DFT code's difference from it on single points at a charge of −2, each with its own elements. That is because VASP's PAW files here are lighter."}, "values": {"host_band_gap_in_HSE06_eV": 1.85, "stable_charges": [0, -1, -2], "further_charges_may_be_stable": true, "transition_levels": [{"charges": "0/-1", "above_valence_band_eV": null, "below_conduction_band_eV": null}, {"charges": "-1/-2", "rests_on": "the carrier's orbital in the distorted cell without it, which avoids self-interaction", "above_valence_band_eV": 0.85, "below_conduction_band_eV": 1.0}], "formation_energy_with_fermi_level_at_valence_band_top_eV": {"0": null, "-1": 3.18, "-2": 4.03}, "formation_energy_with_fermi_level_in_mid_gap_eV": 2.18, "growth_for_these_energies": {"favours_the_defect": "most", "chemical_potentials_from_elements_at_0_K_eV": {"Na": -0.85, "Al": -1.07}, "in_equilibrium_with": ["solid NaAs from the Materials Project", "solid AlAs from the Materials Project"]}, "unpaired_electrons": {"-1": 1, "-2": 0}}, "bader_charges": {"method": "Bader's partition of r²SCAN's density in our DFT code, on VASP's structures and spins, in units of e. They are usually much smaller than formal charges.", "by_the_cell's_charge": {"−2": {"guest": 0.78, "atom_that_it_replaces": 2.11, "nearest_neighbours": [{"element": "As", "count": 4, "mean_charge": -1.32, "in_the_perfect_crystal": -1.45}]}}}, "second_code": {"method": "Our DFT code repeated the stable states in r²SCAN as single points on VASP's structures and spins, with its own PAW files and its own energies of the elements. It then searched each for a lower electronic state, with the spin free and the atoms held. The structures, the band edges, any change in a larger supercell and any hydrogen-like estimate are taken from the first calculation, so those aren't checked. For a localised carrier only the closed shell at its structure was repeated, since its energy is taken from that.", "levels_above_valence_band": {"(−1/−2)": {"VASP_eV": 0.85, "dft_eV": 0.84, "difference_as_percent_of_the_gap": -0.5}}, "formation_energy_from_the_elements_in_mid_gap": {"VASP_eV": 2.38, "dft_eV": 2.4, "difference_as_percent": 1.0}, "search_by_charge": {"−2": "It found no state more than 0.05 eV lower."}}}, "HSE06": {"method": {"name": "HSE06 supercell at one k-point, with the atoms relaxed from where r²SCAN left them after a search in PBEsol, and also from where the other hybrid did, and corrected for its size, with r²SCAN's changes of energy in a larger supercell of 96 atoms at four k-points", "program": "Our DFT code, after the semilocal runs in VASP 6.6.1, with our own scripts for the search, the relaxations and the size correction", "known_error": "As it's run here, against 18 measured levels of s and p elements on a site (13 in Si or Ge), this method was 0.08 eV off on average, or 9% of the gap (36% at worst), and mostly too high, where guessing mid-gap is 32% off. That passed our mark. The tests of the method as it's run here weren't blind: the calculation, and our rules for which values count, were refined after results on those cases had been seen, though nothing was fitted to them. It usually binds a localised hole less deeply than the study in r²SCAN does."}, "values": {"host_band_gap_eV": 1.85, "stable_charges": [0, -1, -2], "further_charges_may_be_stable": true, "transition_levels": [{"charges": "0/-1", "above_valence_band_eV": 0.42, "below_conduction_band_eV": 1.42, "doubt": "Its hole may be widely spread, which in so small a cell makes it too deep"}, {"charges": "-1/-2", "above_valence_band_eV": 0.69, "below_conduction_band_eV": 1.16}], "capture_of_a_carrier": {"charge_before": -1, "captures": "electron", "zero_phonon_line_eV": 1.16, "relaxation_energy_eV": 0.25, "mean_phonon_energy_meV": 25, "huang_rhys_factor": 9.9, "classical_barrier_to_nonradiative_capture_eV": 0.82, "emission_peak_if_radiative_eV": 0.91, "emission_width_at_300_K_eV": 0.28}}}, "DD-RSH-CAM": {"method": {"name": "DD-RSH-CAM supercell at one k-point, with the atoms relaxed from where r²SCAN left them after a search in PBEsol, and corrected for its size, with r²SCAN's changes of energy in a larger supercell of 96 atoms at four k-points", "program": "Our DFT code, after the semilocal runs in VASP 6.6.1, with our own scripts for the search, the relaxations and the size correction", "known_error": "As it's run here, against 16 measured levels of s and p elements on a site (13 in Si or Ge), this method was 0.10 eV off on average, or 10% of the gap (42% at worst), and mostly too high, where guessing mid-gap is 31% off. That passed our mark. It gave no value for 2 more. The tests of the method as it's run here weren't blind: the calculation, and our rules for which values count, were refined after results on those cases had been seen, though nothing was fitted to them. Localised holes have come out over 1 eV too deep, which for Li in MgO is over 150% of the measured depth."}, "values": {"host_band_gap_eV": 2.01, "stable_charges": null, "transition_levels": [{"charges": "+1/0", "above_valence_band_eV": null, "below_conduction_band_eV": null}, {"charges": "0/-1", "above_valence_band_eV": 0.46, "below_conduction_band_eV": 1.55}, {"charges": "-1/-2", "above_valence_band_eV": 0.76, "below_conduction_band_eV": 1.25}], "capture_of_a_carrier": {"charge_before": -1, "captures": "electron", "zero_phonon_line_eV": 1.25, "mean_phonon_energy_meV": 25, "huang_rhys_factor": 9.4, "classical_barrier_to_nonradiative_capture_eV": 1.09, "emission_peak_if_radiative_eV": 1.01}}}}, "formation_energy_from_the_elements_in_mid_gap": {"about": "The guest comes from its element at 0 K, and any atom that it replaces returns to its own, so no compound limits their chemical potentials. The Fermi level is in the middle of HSE06's gap, and each method has its own lowest charge there. The elements have r²SCAN's structures and magnetic orders in each method, but for weak moments and moves worth under 0.05 eV, and any change that r²SCAN found in a larger supercell is added in each. Unless it's noted otherwise, the r²SCAN and rev-vdW-DF2 values are VASP's, shifted by our DFT code's difference from it on single points in r²SCAN. The HSE06 value comes from the same code and supercells as its levels, with no dispersion forces. The rev-vdW-DF2 value comes from single points in VASP on r²SCAN's structures and spins, at each charge within 0.5 eV of the lowest in r²SCAN. HSE06's and rev-vdW-DF2's formation energies haven't been checked against measurements.", "r²SCAN": {"program": "VASP, shifted towards our DFT code", "charge": -2, "energy_eV": 2.4}, "HSE06": {"program": "our DFT code", "charge": -2, "energy_eV": 2.66, "by_charge_with_fermi_level_at_valence_band_top_eV": {"0": 3.4, "−1": 3.82, "−2": 4.51}}, "rev-vdW-DF2": {"program": "VASP, shifted towards our DFT code", "charge": -2, "energy_eV": 2.44}, "agreement": {"on_the_sign": "they agree", "spread_eV": 0.26, "spread_as_percent_of_the_mean_size": 10}}, "explaining_quantities": {"about": "These are for the first supercell, and the charges that came out stable, except those whose energy is only an estimate. Each functional relaxes from the last one's structure, and stops once it's predicted to gain under 8 meV more (16 in r²SCAN, after its first step), so distances may be a few hundredths of an Å off its own minimum, or still the last one's. One k-point can split bonds that should be equal, by as much as 6% for a soft centre in a narrow gap, and so a splitting of that size doesn't show a real distortion. A guest's move off its site may be false too. Orbitals are Kohn–Sham ones at the supercell's one k-point, which misses the band edges, and count from that functional's own valence-band top with no correction for the cell's charge, so they aren't transition levels. The nearest atoms needn't all be bonded.", "host_band_edges_on_r²SCAN's_structure_with_the_mean_potentials_aligned": {"r²SCAN": {"valence_band_top_eV": 0.0, "conduction_band_bottom_eV": 1.45}, "HSE06": {"valence_band_top_eV": -0.2, "conduction_band_bottom_eV": 1.65}}, "host_static_permittivity_in_r²SCAN_principal_values": [11.8, 11.8, 11.8], "r²SCAN": {"moments_and_shares": "within VASP's atomic spheres", "nearest_atoms_of_the_replaced_atom_Å": {"As": [2.45, 2.45, 2.46, 2.45]}, "by_charge": {"-1": {"nearest_atoms_Å": {"As": [2.64, 2.64, 2.65, 2.67]}, "guest_off_its_site_Å": 0.23, "largest_move_of_a_host_atom_Å": 0.45, "percent_of_the_trapped_carrier_on_the_guest": 2}, "-2": {"no_atom_moved_in_this_functional": true, "nearest_atoms_Å": {"As": [2.6, 2.61, 2.61, 2.61]}, "guest_off_its_site_Å": 0.02, "largest_move_of_a_host_atom_Å": 0.17, "the_cell's_moment_μB": 0, "highest_filled_orbital": {"eV": 0.29, "percent_on_the_guest": 1}, "lowest_empty_orbital": {"eV": 2.2, "percent_on_the_guest": 0}}}}, "HSE06": {"moments_and_shares": "Hirshfeld's and Voronoi's, in our DFT code", "nearest_atoms_of_the_replaced_atom_Å": {"As": [2.45, 2.45, 2.46, 2.45]}, "by_charge": {"+1": {"is_settled": false, "nearest_atoms_Å": {"As": [2.72, 2.75, 2.79, 2.8]}, "guest_off_its_site_Å": 0.37, "largest_move_of_a_host_atom_Å": 0.53, "the_cell's_moment_μB": 1, "moment_on_the_guest_μB": 0.05, "highest_filled_orbital": {"eV": -0.23, "percent_on_the_guest": 2}, "lowest_empty_orbital": {"percent_on_the_guest": 7}}, "0": {"nearest_atoms_Å": {"As": [2.67, 2.68, 2.72, 2.73]}, "guest_off_its_site_Å": 0.32, "largest_move_of_a_host_atom_Å": 0.45, "the_cell's_moment_μB": 0, "highest_filled_orbital": {"eV": -0.15, "percent_on_the_guest": 4}, "lowest_empty_orbital": {"eV": 0.67, "percent_on_the_guest": 6}}, "-1": {"nearest_atoms_Å": {"As": [2.65, 2.65, 2.65, 2.68]}, "guest_off_its_site_Å": 0.3, "largest_move_of_a_host_atom_Å": 0.52, "the_cell's_moment_μB": 1, "moment_on_the_guest_μB": 0.04, "highest_filled_orbital": {"eV": 0.04, "percent_on_the_guest": 3}, "lowest_empty_orbital": {"eV": 0.8, "percent_on_the_guest": 7}}, "-2": {"nearest_atoms_Å": {"As": [2.62, 2.62, 2.62, 2.62]}, "guest_off_its_site_Å": 0.02, "largest_move_of_a_host_atom_Å": 0.18, "the_cell's_moment_μB": 0, "highest_filled_orbital": {"percent_on_the_guest": 4}, "lowest_empty_orbital": {"eV": 2.55, "percent_on_the_guest": 1}}}}, "DD-RSH-CAM": {"moments_and_shares": "Hirshfeld's and Voronoi's, in our DFT code", "nearest_atoms_of_the_replaced_atom_Å": {"As": [2.45, 2.45, 2.45, 2.45]}, "by_charge": {"+1": {"is_settled": false, "nearest_atoms_Å": {"As": [2.71, 2.73, 2.77, 2.78]}, "guest_off_its_site_Å": 0.39, "largest_move_of_a_host_atom_Å": 0.55, "the_cell's_moment_μB": 1, "moment_on_the_guest_μB": 0.05, "highest_filled_orbital": {"eV": -0.22, "percent_on_the_guest": 2}, "lowest_empty_orbital": {"eV": 0.67, "percent_on_the_guest": 5}}, "0": {"is_settled": false, "nearest_atoms_Å": {"As": [2.68, 2.68, 2.7, 2.71]}, "guest_off_its_site_Å": 0.3, "largest_move_of_a_host_atom_Å": 0.43, "the_cell's_moment_μB": 2, "moment_on_the_guest_μB": 0.08, "highest_filled_orbital": {"eV": -0.08, "percent_on_the_guest": 2}, "lowest_empty_orbital": {"eV": 0.63, "percent_on_the_guest": 7}}, "-1": {"is_settled": false, "nearest_atoms_Å": {"As": [2.64, 2.65, 2.65, 2.67]}, "guest_off_its_site_Å": 0.3, "largest_move_of_a_host_atom_Å": 0.52, "the_cell's_moment_μB": 1, "moment_on_the_guest_μB": 0.04, "highest_filled_orbital": {"eV": 0.05, "percent_on_the_guest": 3}, "lowest_empty_orbital": {"eV": 0.9, "percent_on_the_guest": 6}}, "-2": {"is_settled": false, "nearest_atoms_Å": {"As": [2.61, 2.61, 2.61, 2.62]}, "guest_off_its_site_Å": 0.02, "largest_move_of_a_host_atom_Å": 0.18, "the_cell's_moment_μB": 0, "highest_filled_orbital": {"eV": 0.26, "percent_on_the_guest": 4}, "lowest_empty_orbital": {"eV": 2.63, "percent_on_the_guest": 1}}}}}, "structure": {"host": {"relaxed_in": "r²SCAN", "relaxed_by": "our DFT code", "cell": {"a": 4.014, "c": 5.669}, "sites": [["Ga", "1a", 0, 0, 0], ["Al", "1c", 0.5, 0.5, 0.5], ["As", "2g", 0, 0.5, 0.2507]], "starting_structure": "an ordered model of a disordered alloy, made by putting other elements into a structure from the Materials Project or the Crystallography Open Database and relaxing it with the learned potential PET-OMat"}, "defect_in_r²SCAN": {"supercell_vectors_Å": [[-4.014, -8.028, -5.669], [4.014, -8.028, 5.669], [-8.028, 4.014, 5.669]], "the_16_nearest_atoms_from_the_guest_by_charge_Å": {"-1": [["As", -2.09, -0.22, -1.6], ["As", 2.1, -0.2, -1.6], ["As", 0.0, -2.26, 1.38], ["As", 0.02, 2.15, 1.58], ["Al", -0.01, 3.82, -0.17], ["Ga", -2.06, 1.82, 2.78], ["Ga", 2.08, 1.85, 2.8], ["Ga", -2.06, 1.74, -2.98], ["Al", 4.01, -0.2, -0.15], ["Al", -4.02, -0.23, -0.19], ["Ga", 2.06, 1.75, -2.99], ["Ga", 1.98, -2.27, 2.73], ["Ga", -1.98, -2.27, 2.74], ["Al", 0.03, -4.17, -0.07], ["Ga", 2.05, -2.18, -2.96], ["Ga", -2.03, -2.19, -2.96]], "-2": [["As", -0.01, -2.1, 1.53], ["As", -2.12, 0.0, -1.52], ["As", 0.02, 2.12, 1.52], ["As", 2.13, 0.02, -1.52], ["Al", 0.02, -3.97, 0.06], ["Al", -0.03, 3.99, 0.05], ["Al", 4.01, 0.04, -0.03], ["Al", -4.03, 0.0, -0.08], ["Ga", 1.98, -2.05, 2.87], ["Ga", -1.98, 2.08, 2.85], ["Ga", 2.07, -1.97, -2.87], ["Ga", -1.99, -2.04, 2.88], ["Ga", 2.05, 2.0, -2.87], ["Ga", -2.08, 1.98, -2.86], ["Ga", -2.08, -1.98, -2.87], ["Ga", 1.99, 2.11, 2.88]]}}}, "notes": {"on all the methods": ["Charges from +2 to −2 were calculated, in a supercell of 48 atoms whose images lie 10.6 Å apart. There, at one mean-value k-point, away from Γ, VASP relaxed 50 defect structures with PBEsol, and then, with r²SCAN, the best at each charge that the defect held. A relaxation stops, often at its first step in the second functional, once it is predicted to gain under 4 meV more in the first or 8 meV in the second (16 after its first step), and that gain is counted. One that runs out of steps may have up to 50 meV left. The size correction (after Kumagai and Oba) uses a static permittivity of 11.8. Of the structures in PBEsol, 24 began from random distortions, at charges of +1, 0, −1 and −2. Where PBEsol left other forms near the best there, the lowest few were relaxed in r²SCAN too. Last, four in PBEsol began from the best structure of a nearby charge. That stage found no clearly lower state that is counted.", "Only the nearest neighbours are listed, so longer bonds may be left out.", "Every value leaves out spin–orbit coupling, which in r²SCAN narrows the host's gap by 0.10 eV (7%).", "The host was relaxed with its symmetry kept. On a coarser k-mesh that both codes took, VASP's gap with the supercell's PAW files differs from our DFT code's in HSE06 by −0.003 eV (−0.2%), and in DD-RSH-CAM by −0.003 eV (−0.2%).", "DD-RSH-CAM's share of exact exchange comes from the electronic permittivity in r²SCAN, and wasn't made self-consistent. Fitted to the screening in the random-phase approximation on r²SCAN's bands, its inverse range is 1.20 Å⁻¹.", "The search can still miss a lower structure. In 91 settled defects of a random sample, twelve further random starting structures at each charge that they held lowered the least energy at some Fermi level by over 0.1 eV in 11, in r²SCAN's first supercell. The median of those falls was 0.4 eV (17% of the gap), and the largest 1.9 eV. Counting unstable charges too, 27 of 424 states fell by over 0.1 eV. This record's values include no such further random structures.", "To scale any error here, 0.1 eV is 5.4% of this crystal's gap in HSE06. The tests and other runs of ours that the methods' notes cite mostly used earlier builds of the programs."], "on r²SCAN": ["Aligned by the mean electrostatic potential, HSE06's valence-band top lies 0.20 eV below r²SCAN's, and its conduction-band bottom 0.19 eV above r²SCAN's, whose gap is 1.45 eV with the supercell's settings. Unless it is said below, a deep level stays put while those edges move, so its depth changes by that edge's shift.", "With r²SCAN, VASP also relaxed the states that are stable or nearly so in a larger supercell, of 96 atoms whose images lie 13.9 Å apart, and corrected them likewise. That changed their energies by +0.15 eV at −1, +0.17 eV at −1 with the hole trapped and 0.00 eV at −2. In that cell they and the perfect crystal were last relaxed with four k-points in place of one, which by itself changed their energies by up to 0.01 eV, except that a state with a trapped or a widely spread carrier kept one, and takes that change from a state without it. The results include those changes, while the structures and the relaxation that follows a capture are the first cell's. Any other charge takes the change of the nearest one that was repeated without a trapped carrier. Counting from the valence-band top, the first cell alone gave (0/−1) not settled; (−1/−2) at 1.02 eV. A still larger cell might move (−1/−2) by up to as much again, either way.", "The level (0/−1) isn't given: a further hole may well be held like the one before it, but this method can't show how deeply. At the level (−1/−2) the hole is localised on a single As (one with 1 Al, 2 Ga and 1 Na neighbours), though it is at the point of spreading. Its energy is taken from the orbital that it empties, in the distorted cell with that orbital filled, since r²SCAN would spread it out, and moves with the valence-band top from r²SCAN to HSE06. It isn't known whether the defect can turn positive.", "At a charge of −2, it has 4 As at 2.61 Å, where Al had 4 As at 2.45 Å. At a charge of −1 the defect has the localised hole. 44% of its orbital is on one As, with 15% in all on two more As, up to 4.4 Å away. The first As's bond to Al, of 2.38 Å, lengthens by 0.04 Å, its 2 bonds to Ga, of 2.40 Å, lengthen by 0.02 Å, and its bond to Na, of 2.61 Å, lengthens by 0.06 Å. The As moves 0.26 Å relative to those neighbours.", "These energies put the crystal 4 meV per atom above its competing phases of other formulas, which is within the functional's error, so it is taken as level with them, which narrows the chemical potentials' range or fixes them.", "The following capture's numbers are only for information, and aren't settled, since the carrier is loosely trapped, and in an earlier test in GaN such a one's emission came out 0.8 eV too low, or 23% of its gap. At a charge of −1 the defect can capture an electron from the conduction-band bottom, which frees 0.99 eV. The atoms then move, by 3.5 amu^½ Å in mass-weighted distance, and give 0.24 eV to phonons, so the emission peaks at 0.75 eV. Of that relaxation, 0.07 eV is the correction for the cell's size, mostly for the ions' polarisation beyond it. The motion and its forces are only those within the cell. By the forces that set off that motion, the phonons' mean energy is 26 meV, and so the Huang–Rhys factor is 9.3. That makes the band 0.18 eV wide at half its height in the cold, and 0.27 eV at 300 K. The two states' parabolas cross 0.59 eV up, which is the classical barrier to capture without light. Any error in HSE06's gap passes into these energies.", "These further numbers aren't settled. States at a charge of +1 and 0 aren't counted, since this method can't put a further, loosely held hole on the same footing as the trapped first one. If they are counted, then by r²SCAN's own states, at +2, +1, 0, −1 and −2, without the trapped one, (+1/0) lies 0.21 eV above the valence-band top, and (0/−1) lies 0.22 eV above the valence-band top. A carrier in a wide orbital is counted from its band edge there, and moves with it from r²SCAN to HSE06. The energy of so spread a hole depends on the cell. At its one k-point, the perfect crystal's highest filled level lies 0.13 eV below the valence-band top.", "These numbers aren't settled, and are only for information. With the Fermi level at the valence-band top, the formation energy came out at 3.14 eV or less at a charge of 0. A bound isn't a run's energy, but that of the next charge with a weakly bound carrier added.", "In GaN, two holes that spread as far over their neighbours as this one still came out about 0.2 eV too deep, or 6% of its gap, in the larger supercell.", "The chemical potentials rest on energies at 0 K in r²SCAN, by our DFT code, of the elements, the host and any competing phases, each relaxed within its symmetry and searched for lower magnetic states in small cells. Those phases were picked from lists of known and predicted crystals by earlier calculations and learned potentials' estimates, so one may have been missed. Unmeasured cells that seem to be only the host with a little of the guest weren't counted.", "The formation energy depends only on the difference between the two chemical potentials, and other pairs may give the same."], "on HSE06": ["Our DFT code then relaxed the perfect cell and nine of the defect's structures in HSE06, on the same lattice. The perfect cell's atoms hardly moved. The valence-band top and the gap of 1.85 eV are HSE06's by our DFT code for the crystal's own cell, whose atoms were relaxed likewise, but on a k-mesh and with its symmetry kept. That hardly changed the gap.", "A carrier is widely spread in the hybrid. In so small a cell such a hole's exchange with itself and the size correction tend to make its level too deep, and it may really be shallow. The levels beside a charge of +1 aren't settled.", "A charge of +1 isn't counted, since its last carriers are probably the band's own, which only so small a cell holds near the defect.", "At each structure's end our DFT code searched for a lower electronic state, with the net spin free. The atoms were held in that search, so it can miss a state that is lower only once they have moved. At a charge of 0 the state that counts is that search's, with opposed moments and no net spin, and lies 0.03 eV below the state with two unpaired electrons from which the search began, which is part of its gain on relaxing.", "At a charge of 0 the defect was also relaxed from the structure and spin that it has in DD-RSH-CAM, which gave no clearly lower state that it holds tightly.", "With r²SCAN, VASP also relaxed the states that are stable or nearly so in a larger supercell, of 96 atoms whose images lie 13.9 Å apart, and corrected them likewise. That changed their energies by +0.17 eV at −1 and 0.00 eV at −2. In that cell they and the perfect crystal were last relaxed with four k-points in place of one, which by itself changed their energies by up to 0.01 eV, except that a state with a trapped or a widely spread carrier kept one, and takes that change from a state without it. HSE06 wasn't run in that cell, and its energies at those charges are given the same changes. A still larger cell might move a level by up to as much again, either way. Any other charge takes the change of the nearest one that was repeated without a trapped carrier. Where its own hole is spread and not trapped, that state takes the change of the one without it.", "As the Fermi level rises through the gap, the defect's charge seems to go from +1 to 0, then −1, then −2. (+1/0) isn't settled, and came out 0.06 eV above the valence-band top and 1.79 eV below the conduction-band bottom. (0/−1) lies 0.42 eV above the valence-band top and 1.42 eV below the conduction-band bottom. (−1/−2) lies 0.69 eV above the valence-band top and 1.16 eV below the conduction-band bottom.", "Counting from the valence-band top, the study from r²SCAN's energies, in the same gap, has (0/−1) not settled; (−1/−2) at 0.85 eV. That study's energy at a charge of −1 isn't plain r²SCAN's, whose self-interaction tends to spread a carrier. The trapped hole's energy is taken from its orbital, as calculated in the same structure without that carrier.", "At a charge of −2, it has 4 As at 2.62 Å, where Al had 4 As at 2.45 Å. At a charge of −1, with one unpaired electron and 47% of the atoms' spin on one As, it has 4 As at 2.65 to 2.68 Å, where Al had 4 As at 2.45 Å, and lies 0.3 Å off the site. At a charge of 0, it has 4 As at 2.67 to 2.73 Å, where Al had 4 As at 2.45 Å, and lies 0.3 Å off the site. At a charge of +1, with one unpaired electron and 64% of the atoms' spin on three As, it has 4 As at 2.72 to 2.80 Å, where Al had 4 As at 2.45 Å, and lies 0.4 Å off the site.", "The defect's own relaxation in HSE06 gained 0.06 eV at +1, 0.06 eV at 0, 0.01 eV at −1 and 0.01 eV at −2. At a charge of +1 a carrier has a wide orbital, which in so small a cell gains up to 0.12 eV too much by exchange with itself, so it may be bound that much less. With self-interaction taken out, the study in r²SCAN traps a hole 0.85 eV from the valence-band top, at a charge of −1. Methods can differ by half an eV or more on such a carrier, even on one structure.", "At a charge of −1 the defect can capture an electron from the conduction-band bottom, which frees 1.16 eV. The atoms then move, by 4.1 amu^½ Å in mass-weighted distance, and give 0.25 eV to phonons, so the emission peaks at 0.91 eV. Of that relaxation, 0.04 eV is the correction for the cell's size, mostly for the ions' polarisation beyond it. The motion and its forces are only those within the cell. By the forces that set off that motion, the phonons' mean energy is 25 meV, and so the Huang–Rhys factor is 9.9. That makes the band 0.19 eV wide at half its height in the cold, and 0.28 eV at 300 K. The two states' parabolas cross 0.82 eV up, which is the classical barrier to capture without light. Any error in HSE06's gap passes into these energies. Stiff modes rule the phonons' mean energy, so the Huang–Rhys factor is a lower bound. This hybrid's light, as it's calculated here, wasn't checked against measurement. This capture's relaxation rests on one k-point in the first supercell, and has no usable check on more. ", "These further numbers aren't settled. A state at a charge of +2 isn't counted, since a carrier is held only weakly or loosely, and a distortion that wasn't calculated might trap it. If it is counted, then by HSE06's own states, at +2, +1, 0, −1 and −2, the uncounted state at a charge of +2 misses being stable by 0.52 eV. The energy of so spread a hole depends on the cell. At its one k-point, the perfect crystal's highest filled level lies 0.17 eV below the valence-band top, and the hole gains up to 0.12 eV by exchange with itself.", "The search can miss holes that are trapped on separate anions, and the hybrid was given a further start for them only where its notes say so, on one choice of atoms. So a state with several holes may lie lower than any here, by some tenths of an eV or more, which would move or add levels on the valence band's side.", "This Na has no valence electron left to give once the defect's charge is −2, so at 0 the further holes are on the host's atoms."], "on DD-RSH-CAM": ["Our DFT code then relaxed the perfect cell and eight of the defect's structures in DD-RSH-CAM, on the same lattice. The perfect cell's atoms moved by up to 0.01 Å, which gained 0.01 eV, and the defect's structures were given the same moves beforehand. The valence-band top and the gap of 2.01 eV are DD-RSH-CAM's by our DFT code for the crystal's own cell, whose atoms were relaxed likewise, but on a k-mesh and with its symmetry kept. That narrowed the gap by 0.01 eV. DD-RSH-CAM's share of exact exchange falls from 100% at short range to 10% at long range, which is the inverse of the crystal's electronic permittivity, and is half way between at 0.4 Å.", "A carrier is widely spread in the hybrid. In so small a cell such a hole's exchange with itself and the size correction tend to make its level too deep, and it may really be shallow. The levels beside a charge of +1 aren't settled.", "At each structure's end our DFT code searched for a lower electronic state, with the net spin free. The atoms were held in that search, so it can miss a state that is lower only once they have moved. For the states that count it found none more than 0.03 eV lower.", "With r²SCAN, VASP also relaxed the states that are stable or nearly so in a larger supercell, of 96 atoms whose images lie 13.9 Å apart, and corrected them likewise. That changed their energies by +0.17 eV at −1 and 0.00 eV at −2. In that cell they and the perfect crystal were last relaxed with four k-points in place of one, which by itself changed their energies by up to 0.01 eV, except that a state with a trapped or a widely spread carrier kept one, and takes that change from a state without it. DD-RSH-CAM wasn't run in that cell, and its energies at those charges are given the same changes. A still larger cell might move a level by up to as much again, either way. Any other charge takes the change of the nearest one that was repeated without a trapped carrier. Where its own hole is spread and not trapped, that state takes the change of the one without it.", "As the Fermi level rises through the gap, the defect's charge seems to go from +1 to 0, then −1, then −2. (+1/0) isn't settled, and came out 0.16 eV above the valence-band top and 1.86 eV below the conduction-band bottom. (0/−1) lies 0.46 eV above the valence-band top and 1.55 eV below the conduction-band bottom. (−1/−2) lies 0.76 eV above the valence-band top and 1.25 eV below the conduction-band bottom.", "Counting from the valence-band top, the study from r²SCAN's energies, in HSE06's gap of 1.8 eV, has (0/−1) not settled; (−1/−2) at 0.85 eV. That puts (−1/−2) 0.99 eV below HSE06's conduction-band bottom. That study's energy at a charge of −1 isn't plain r²SCAN's, whose self-interaction tends to spread a carrier. The trapped hole's energy is taken from its orbital, as calculated in the same structure without that carrier.", "At a charge of −2, it has 4 As at 2.61 Å, where Al had 4 As at 2.45 Å. At a charge of −1, with one unpaired electron and 45% of the atoms' spin on one As, it has 4 As at 2.65 Å, where Al had 4 As at 2.45 Å, and lies 0.3 Å off the site. At a charge of 0, with two unpaired electrons and 49% of the atoms' spin on two As, it has 4 As at 2.68 to 2.71 Å, where Al had 4 As at 2.45 Å, and lies 0.3 Å off the site. At a charge of +1, with one unpaired electron and 63% of the atoms' spin on three As, it has 4 As at 2.71 to 2.78 Å, where Al had 4 As at 2.45 Å, and lies 0.4 Å off the site.", "The defect's own relaxation in DD-RSH-CAM gained 0.04 eV at +1, 0.02 eV at 0, 0.01 eV at −1 and 0.00 eV at −2. At a charge of +1 a carrier has a wide orbital, which in so small a cell gains up to 0.19 eV too much by exchange with itself, so it may be bound that much less. With self-interaction taken out, the study in r²SCAN traps a hole 0.85 eV from the valence-band top, at a charge of −1. Methods can differ by half an eV or more on such a carrier, even on one structure.", "At a charge of −1 the defect can capture an electron from the conduction-band bottom, which frees 1.25 eV. The atoms then move, by 4.1 amu^½ Å in mass-weighted distance, and give 0.24 eV to phonons, so the emission peaks at 1.01 eV. Of that relaxation, 0.04 eV is the correction for the cell's size, mostly for the ions' polarisation beyond it. The motion and its forces are only those within the cell. By the forces that set off that motion, the phonons' mean energy is 25 meV, and so the Huang–Rhys factor is 9.4. That makes the band 0.18 eV wide at half its height in the cold, and 0.27 eV at 300 K. The two states' parabolas cross 1.1 eV up, which is the classical barrier to capture without light. Any error in DD-RSH-CAM's gap passes into these energies. Stiff modes rule the phonons' mean energy, so the Huang–Rhys factor is a lower bound. This hybrid's light, as it's calculated here, wasn't checked against measurement. This capture's relaxation rests on one k-point in the first supercell, and has no usable check on more. ", "These further numbers aren't settled. States at a charge of +2 and 0 aren't counted, since a carrier is held only weakly or loosely, and a distortion that wasn't calculated might trap it. If they are counted, then by DD-RSH-CAM's own states, at +2, +1, 0, −1 and −2, (+1/0) lies 0.13 eV above the valence-band top, (0/−1) lies 0.49 eV above the valence-band top and the uncounted state at a charge of +2 misses being stable by 0.40 eV. The energy of so spread a hole depends on the cell. At its one k-point, the perfect crystal's highest filled level lies 0.16 eV below the valence-band top, and the hole gains up to 0.19 eV by exchange with itself.", "The search can miss holes that are trapped on separate anions, and the hybrid was given a further start for them only where its notes say so, on one choice of atoms. So a state with several holes may lie lower than any here, by some tenths of an eV or more, which would move or add levels on the valence band's side."]}, "run_times": ["HSE06 single point, with a search for lower states, in our DFT code, 2 runs (48 atoms): 67 to 129 s each on 8 vCPUs (AMD EPYC, Intel Xeon).", "HSE06 relaxation, with a search for lower states, in our DFT code, 10 runs (48 atoms): 156 to 2,587 s each on 8 vCPUs (AMD EPYC, Intel Xeon).", "HSE06 band edges of the host in our DFT code (4 atoms): 5 s on 16 vCPUs (AMD EPYC).", "HSE06 relaxation of the host's own cell in our DFT code (4 atoms): 9 s on 8 vCPUs (AMD EPYC).", "HSE06 band edges of the host in our DFT code (4 atoms): 15 s on 8 vCPUs (Intel Xeon).", "DD-RSH-CAM single point, with a search for lower states, in our DFT code, 2 runs (48 atoms): 220 to 525 s each on 8 vCPUs (Intel Xeon).", "DD-RSH-CAM relaxation, with a search for lower states, in our DFT code, 9 runs (48 atoms): 230 to 3,269 s each on 8 vCPUs (AMD EPYC, Intel Xeon).", "DD-RSH-CAM band edges of the host in our DFT code (4 atoms): 6 s on 16 vCPUs (AMD EPYC).", "DD-RSH-CAM relaxation of the host's own cell in our DFT code (4 atoms): 11 s on 8 vCPUs (AMD EPYC).", "DD-RSH-CAM band edges of the host in our DFT code (4 atoms): 22 s on 8 vCPUs (Intel Xeon).", "HSE06 single point of a reference in our DFT code, 2 runs (1 atoms): 11 to 14 s each on 8 vCPUs (AMD EPYC).", "r²SCAN single point, with a search for lower states, in our DFT code, 3 runs (48 atoms): 24 to 68 s each on 8 vCPUs (AMD EPYC, Intel Xeon).", "r²SCAN single point of a reference in our DFT code, 2 runs (1 atoms): 2 to 5 s each on 8 vCPUs (AMD EPYC, Intel Xeon)."]}